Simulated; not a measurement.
{"formula": "Ag2FeGeS4", "space_group": "I-4", "property": "relaxed structure and formation energy", "method": {"name": "r²SCAN", "program": "dft", "known_error": "On compounds other than oxides and halides in our tests, it missed measured formation enthalpies by 0.06 eV per atom and volumes by 1.6% on average. Its competing phases and elements may have used one too. Put on one zero, their energies agreed within 0.13 meV per atom in nine of ten, but about one magnetic run in fifty ended in another state."}, "notes": ["A learned potential took the relaxation's first steps, and DFT finished it. No distortion of lower symmetry was looked for, except any that an order of spins or orbitals brings, so the crystal may be unstable against one.", "The hull is built from a list of measured and predicted phases of these elements, in the same method. Most of those were relaxed by a learned potential and then loosely by DFT, which in a few left the potential's cell as it was.", "In our tests the cohesive energies of 22 transition metals missed by 0.4 eV per atom on average, and a compound carries its elements' errors in proportion.", "A label such as Ag1 counts that element's sites, in the structure's order.", "Our list of phases has no other structure of this formula, so none was compared.", "Its gap is called direct or indirect in the zone of the magnetic cell, which is twice as large as the crystal's primitive cell and folds its bands.", "r²SCAN can choose the wrong magnetic order, or give one to a crystal that really has none."], "caution": "Some of these results are doubtful; see the notes after them.", "structure": {"cell": {"a": 5.688, "c": 10.59}, "sites": [["Ag", "2a", 0, 0, 0], ["Ag", "2c", 0, 0.5, 0.25], ["Fe", "2b", 0, 0, 0.5], ["Ge", "2d", 0, 0.5, 0.75], ["S", "8g", 0.2086, 0.2564, 0.6264]], "relaxed_in": "r²SCAN", "before_relaxation": {"source": "a calculated one from the Open Quantum Materials Database", "space_group": "I-4", "cell": {"a": 5.721, "c": 10.595}, "sites": [["Ag", "2a", 0, 0, 0], ["Ag", "2c", 0, 0.5, 0.25], ["Fe", "2b", 0, 0, 0.5], ["Ge", "2d", 0, 0.5, 0.75], ["S", "8g", 0.2092, 0.2513, 0.6246]]}}, "values": {"formation_energy_eV_per_atom": -0.386, "energy_above_hull_meV_per_atom": 0, "cohesive_energy_eV_per_atom": 3.65, "band_gap_eV": 0.7, "gap_is_direct": false, "least_direct_gap_eV": 0.75, "density_g_per_cm3": 4.58, "volume_Å3_per_atom": 21.41, "magnetic_order": "antiferromagnetic", "kind_of_order_is_decided_in_this_method": true, "net_moment_μB_per_formula_unit": 0.0, "dimensions_of_bonding": 3, "is_polar": false, "nearest_neighbours_Å": {"Ge–S": 2.24, "Fe–S": 2.31, "Ag–S": 2.54}, "neighbours": {"Ag1": "4 S at 2.54 Å [AgS₄ tetrahedron, angles 106 to 116°]", "Ag2": "4 S at 2.57 Å [AgS₄ tetrahedron, angles 105 to 119°]", "Fe": "4 S at 2.31 Å [FeS₄ tetrahedron]", "Ge": "4 S at 2.24 Å [GeS₄ tetrahedron]", "S": "1 Ge at 2.24 Å, 1 Fe at 2.31 Å and 2 Ag at 2.54 and 2.57 Å"}, "shortest_distances_of_other_pairs_Å": {"Ag–Ag": 3.89, "Ag–Fe": 3.89, "Ag–Ge": 3.89, "Fe–Ge": 3.89}, "lowest_mixture_of_other_formulas": [{"formula": "AgFe2S3", "space_group": "P2_1/c", "share_of_atoms": 0.375, "formation_energy_eV_per_atom": -0.503, "structure_is_from": "the Materials Project"}, {"formula": "Ag2GeS3", "space_group": "Cc", "share_of_atoms": 0.375, "formation_energy_eV_per_atom": -0.301, "structure_is_from": "our own calculations"}, {"formula": "GeS2", "space_group": "P2_1/c", "share_of_atoms": 0.188, "formation_energy_eV_per_atom": -0.402, "structure_is_from": "the Materials Project"}, {"formula": "Ag", "share_of_atoms": 0.062}], "energy_above_that_mixture_meV_per_atom": -9}, "notes_on_the_results": {"notes": ["Through its 4 S, each Ag shares corners with 4 Ag (Ag–S–Ag 99°), 4 Fe and 4 Ge. Through its 4 S, Fe shares corners with 8 Ag and 4 Ge. Through its 4 S, Ge shares corners with 8 Ag and 4 Fe.", "The formation energy is relative to fcc Ag, ferromagnetic bcc Fe, diamond Ge and orthorhombic S₈.", "Without a U, the gap in r²SCAN of a compound with moments on an open d shell can be several times too narrow."]}, "run_times": {"relaxation_and_ground_state": ["The learned potential PET-OMat, first guess at the structure, which DFT may not use (8 atoms): 10 s on 4 vCPUs (AMD EPYC).", "r²SCAN single point, 7 runs: from 12 s (8 atoms, 4×4×4 k-mesh, spin-polarised) to 30 s (8 atoms, 245 k-points, spin-polarised) on 4 vCPUs (AMD EPYC), summing to 2.7 min.", "r²SCAN single point, 3 runs (16 atoms, spin-polarised): from 15 s (64 k-points, light settings) to 34 s (128 k-points) on 16 vCPUs (AMD EPYC), summing to 66 s.", "r²SCAN relaxation (8 atoms, 5×5×5 k-mesh, spin-polarised, 5 steps): 11 s on 16 vCPUs (AMD EPYC).", "r²SCAN single point with band energies, 2 runs (16 atoms, 128 k-points, spin-polarised): 36 s (bands at 23 k-points) and 1.8 min (bands at 235 k-points) on 16 vCPUs (AMD EPYC).", "Together these used 71 vCPU-minutes."]}}